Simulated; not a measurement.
{"formula": "CdGa4Sb4Se", "space_group": "R3m", "property": "Seebeck coefficient against doping and temperature", "of": {"carriers": "electrons"}, "method": {"name": "Boltzmann equation at a constant relaxation time, on r²SCAN's bands with spin–orbit coupling and without rVV10", "program": "The DFT code and BoltzTraP2 26.3.1", "known_error": "In our tests on 18 doped crystals with gaps under 1 eV in r²SCAN, it missed 76 measured coefficients by 24 μV/K in the median, and nine in ten by under 100. Our checks add no k-points between the lines that a note describes, so a value can occasionally be off by several times what they show, above all where many bands cross near an edge, as in a supercell."}, "notes": ["The undoped values hang on the gap, and the coefficient above all on the assumption that electrons and holes have the same relaxation time. At 300 K they hold only for a perfect crystal, since a real one's defects can outnumber so few carriers.", "Each mass is that of one parabolic band with as many electrons and the same conductivity or Seebeck coefficient. Those are of the electrons alone, and count the undoped crystal's own among them.", "The values without an axis are for grains of all orientations side by side.", "While one sign of carrier conducts, the coefficient depends on how the relaxation time changes with energy, and not on its length. The second set of values has scattering in proportion to the density of states, which in doped crystals missed measurements by more, nearly always falling short, and sometimes had the wrong sign.", "Doping only moves the Fermi level in the static crystal's bands, which is crude at 10²¹ per cm³. Phonon drag and polarons are left out, and whether the crystal can be so doped or so heated isn't calculated.", "The remaining notes are on the crystal's structure and ground state.", "The ground state's two gaps alone don't show whether spin–orbit coupling has inverted the bands.", "With spin–orbit coupling a gap in r²SCAN+rVV10 is usually too narrow, unless the bands are inverted, so it needn't be nearer the real one than the gap without."], "caution": "Some of these results are doubtful; see the notes after them.", "values": {"net_doping_per_cm3": [1e+18, 1e+19, 1e+20, 1e+21], "seebeck_coefficient_microvolt_per_K": {"300 K": [-110, -76, -69, null], "600 K": [-225, -160, -123, null], "900 K": [-224, -247, -170, null]}, "seebeck_coefficient_with_scattering_by_density_of_states_microvolt_per_K": {"300 K": [-46, 41, 16, null], "600 K": [-115, 10, 10, null], "900 K": [-138, -41, 10, null]}, "seebeck_coefficient_by_axis_microvolt_per_K": {"a": {"300 K": [-111, -89, -60, null], "600 K": [-232, -168, -113, null], "900 K": [-210, -248, -162, null]}, "c": {"300 K": [-108, -19, -112, null], "600 K": [-203, -122, -166, null], "900 K": [-284, -242, -200, null]}}, "conductivity_over_relaxation_time_1e18_per_ohm_m_s": {"300 K": [0.52, 2.5, 16, null], "600 K": [0.39, 2.3, 16, null], "900 K": [0.58, 2.1, 15, null]}, "conductivity_over_relaxation_time_by_axis_1e18_per_ohm_m_s": {"a": {"300 K": [0.55, 3.0, 20, null], "600 K": [0.44, 2.8, 19, null], "900 K": [0.69, 2.5, 18, null]}, "c": {"300 K": [0.45, 1.4, 8.8, null], "600 K": [0.3, 1.3, 9.1, null], "900 K": [0.34, 1.2, 9.1, null]}}, "undoped_seebeck_coefficient_microvolt_per_K": {"300 K": -259, "600 K": -169, "900 K": -171}, "undoped_seebeck_coefficient_with_scattering_by_density_of_states_microvolt_per_K": {"300 K": -444, "600 K": -223, "900 K": -155}, "undoped_seebeck_coefficient_by_axis_microvolt_per_K": {"a": {"300 K": -186, "600 K": -133, "900 K": -146}, "c": {"300 K": -516, "600 K": -300, "900 K": -284}}, "undoped_conductivity_over_relaxation_time_1e18_per_ohm_m_s": {"300 K": 0.0036, "600 K": 0.12, "900 K": 0.48}, "undoped_conductivity_over_relaxation_time_by_axis_1e18_per_ohm_m_s": {"a": {"300 K": 0.0042, "600 K": 0.14, "900 K": 0.59}, "c": {"300 K": 0.0024, "600 K": 0.074, "900 K": 0.26}}, "undoped_carriers_of_each_sign_per_cm3": {"300 K": 4300000000000000.0, "600 K": 2.2e+17, "900 K": 1.5e+18}, "fermi_level_above_the_conduction_band_bottom_eV": {"300 K": [0.08, 0.23, 0.43, null], "600 K": [0.03, 0.19, 0.4, null], "900 K": [-0.02, 0.13, 0.36, null]}, "conductivity_mass_in_electron_masses": {"300 K": [0.054, 0.11, 0.17, null], "600 K": [0.076, 0.12, 0.18, null], "900 K": [0.12, 0.14, 0.19, null]}, "seebeck_mass_in_electron_masses": {"300 K": [0.04, 0.12, 0.51, null], "600 K": [0.066, 0.16, 0.5, null], "900 K": [0.16, 0.23, 0.53, null]}, "highest_power_factor_over_relaxation_time_1e10_W_per_m_K2_s": {"300 K": 9.2, "600 K": 30, "900 K": 56}, "doping_at_that_power_factor_per_cm3": {"300 K": 2e+20, "600 K": 2e+20, "900 K": 3e+20}, "seebeck_coefficient_at_that_power_factor_microvolt_per_K": {"300 K": -58, "600 K": -99, "900 K": -126}, "with_a_coefficient_of_at_least_100_microvolt_per_K": {"highest_power_factor_over_relaxation_time_1e10_W_per_m_K2_s": {"300 K": 0.64, "600 K": 30}, "doping_at_that_power_factor_per_cm3": {"300 K": 7e+17, "600 K": 2e+20}, "seebeck_coefficient_at_that_power_factor_microvolt_per_K": {"300 K": -133, "600 K": -100}}, "gap_of_these_bands_eV": 0.26}, "structure": {"cell": {"a": 4.312, "c": 53.007}, "sites": [["Cd", "3a", 0, 0, 0], ["Ga", "3a", 0, 0, 0.1981], ["Ga", "3a", 0, 0, 0.3986], ["Ga", "3a", 0, 0, 0.5979], ["Ga", "3a", 0, 0, 0.7982], ["Sb", "3a", 0, 0, 0.1481], ["Sb", "3a", 0, 0, 0.5479], ["Sb", "3a", 0, 0, 0.7481], ["Sb", "3a", 0, 0, 0.9478], ["Se", "3a", 0, 0, 0.3526]], "relaxed_in": "r²SCAN+rVV10", "starting_structure": "a calculated one, made by putting other elements into a structure from the Materials Project or the Crystallography Open Database and relaxing it with the learned potential PET-OMat"}, "ground_state": {"method": "r²SCAN+rVV10", "program": "dft", "energy_above_hull_meV_per_atom": 7, "magnetic_order": "none"}, "notes_on_the_results": {"notes": ["The undoped crystal's own electrons and holes change the coefficient by 10 μV/K or more up to 10¹⁸ per cm³ at 600 K and up to 10¹⁸ at 900 K, and the second set's often at heavier doping and lower temperature too. Those values hang on the gap, and on giving electrons and holes the same relaxation time. r²SCAN usually makes a gap too narrow. HSE06 gives these bands a gap of 0.60 eV.", "The bands have a gap of 0.26 eV, against a gap of 0.47 eV without spin–orbit coupling.", "The sums count the calculated bands' states within 1.2 eV of the band edges, with BoltzTraP2's limit on the Fermi function's argument (fd._FD_XMAX) set to 60. For the second set, our script finds the mean squared velocity at each energy in bins of 0.005 meV, on up to eight randomly shifted k-meshes.", "BoltzTraP2 interpolated the bands from 578 k-points that symmetry leaves distinct, and misses further points near the edges by about 1 meV. The crystal's lattice planes lie up to 17.7 Å apart, so each k-point near a band edge was put on a line of 16 across the zone, at right angles to those planes. As a check, the sums were repeated with lines of half as many, and with a Fourier series that is smoother from one line to the next, and on a coarser mesh of the interpolated bands, each time with other random shifts. That changes the given tables of Seebeck coefficients and conductivities by 1% or less, with a coefficient's size taken as at least 86 μV/K and at most 500.", "A null Seebeck coefficient at one doping is where the Fermi level would lie over 0.5 eV beyond the gap, which wasn't calculated.", "The highest power factor is sought among the dopings of 10¹⁷ to 10²¹ per cm³ that give the coefficient the carriers' own sign, and leave the Fermi level within 0.5 eV of the gap. At 300, 600 and 900 K it is still rising at one of those limits. At 300 and 600 K its coefficient is under 100 μV/K in size, so the carriers' own conduction of heat would leave a poor thermoelectric.", "The remaining notes are on the crystal's structure and ground state.", "In r²SCAN+rVV10, a gap as narrow as this crystal's is often half the real one, or less."]}, "run_times": {"this_property": ["r²SCAN single point, 2 runs (10 atoms): 5 s (49 k-points) and 10 s (169 k-points) on 4 vCPUs (AMD EPYC 9R45).", "r²SCAN single point with band energies, 2 runs (10 atoms, 100 k-points): 11 s (bands at 20 k-points) and 19 s (bands at 55 k-points) on 4 vCPUs.", "r²SCAN+SOC single point with band energies, 6 runs (10 atoms, 100 k-points): from 23 s (bands at 11 k-points) to 3.2 min (bands at 246 k-points) on 16 vCPUs, summing to 8.0 min.", "BoltzTraP2, band interpolation and Boltzmann transport, 4 runs (10 atoms, 26 bands): from 43 s to 1.9 min (both of those: 578 irreducible k-points) on 4 vCPUs (AMD EPYC), summing to 4.5 min.", "Together these used 2.5 vCPU-hours."]}}